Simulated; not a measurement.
{"formula": "GaN", "space_group": "F-43m", "property": "the electronic and static permittivities, Born charges and optical vibrations at Γ", "method": {"name": "the dielectric response, starting from the crystal as relaxed in r²SCAN0", "program": "our DFT code", "run_in": "r²SCAN0", "as_run": ["Our DFT code calculated the response to a field and the vibrations at Γ by perturbation theory in r²SCAN0, for the relaxed crystal."], "by_quantity": ["birefringence: r²SCAN0, of the electrons alone, at long wavelengths; in size", "refractive index: r²SCAN0, of the electrons alone, at long wavelengths"], "in_general": "Perturbation theory gives the electronic permittivity and, except in most magnets, the Born charges. Where it can't take the ground state's functional, another stands in. Harmonic vibrations give the ions' part. Against measurements, r²SCAN's electronic permittivity was typically 5% off (HSE06's 2%), at worst 31% high or 66% low, and the top frequency 3%. Across 120 crystals, r²SCAN's static permittivity was typically 4% off below 20, and 21% above. Our DFT code gives the electrons' response and force constants. A repeat uses VASP. Our own scripts take slopes where runs give only forces or Berry phases, impose symmetry and sum rules, find the modes, and apply Gonze and Lee's formulas."}, "notes": ["Our DFT code calculated the response to a field and the vibrations at Γ by perturbation theory in r²SCAN0, for the relaxed crystal."], "structure": {"cell": {"a": 4.471}, "sites": [["Ga", "4a", 0, 0, 0], ["N", "4c", 0.25, 0.25, 0.25]], "relaxed_in": "r²SCAN0", "starting_structure": "a calculated one from the Open Quantum Materials Database"}, "values": {"electronic_permittivity": 4.91, "static_permittivity": 9.1, "refractive_index": 2.215, "birefringence": 0, "lowest_optical_vibration_at_Γ_in_cm⁻¹": 567, "highest_vibration_at_Γ_without_the_longitudinal_shift_in_cm⁻¹": 567, "highest_vibration_at_Γ_with_the_longitudinal_shift_in_cm⁻¹": 773}, "notes_on_the_results": {"notes": ["Electronic permittivity ε∞, with the ions held: 4.91. Well below the gap and above the vibrations, the mean gives a refractive index of 2.215.", "Born charges in e, as means over directions: Ga +2.68, N −2.68.", "Static permittivity, with the ions free and the cell held: 9.15. The ions' part comes from the vibration at 567 cm⁻¹, whose kinetic energy is 83% N and 17% Ga.", "Optical vibrations at Γ, without the longitudinal shift, in cm⁻¹: 567* (×3). Those marked * are infrared-active. With the field that a long polar wave brings, the highest frequency in any direction is 773 cm⁻¹."]}, "run_times": {"this_calculation": ["Our DFT code, r²SCAN0 DFPT Γ-point phonons with their ground state (2 atoms, 9×9×9 k-mesh): 40 s on 16 vCPUs (AMD EPYC).", "Our DFT code, r²SCAN0 single point (2 atoms, 6×6×6 k-mesh): 5 s on 16 vCPUs (AMD EPYC).", "Our DFT code, r²SCAN0 DFPT permittivity and Born charges with their ground state, 2 runs (2 atoms): 11 s (6×6×6 k-mesh) and 26 s (9×9×9 k-mesh) on 16 vCPUs (AMD EPYC).", "Together these used 22 vCPU-minutes."]}}